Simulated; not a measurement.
{"formula": "Ba2LaCu5S6", "space_group": "C2/m", "property": "spin–orbit splittings at the band edges", "method": {"name": "r²SCAN with spin–orbit coupling", "program": "dft", "known_error": "In our tests on 11 semiconductors with no atom heavier than tellurium, r²SCAN's split-off energies were typically 5% under the measured ones (in Carrier and Wei, arXiv:cond-mat/0403409), while its gaps are usually too narrow, and its spin splittings have had only one test against measurement (Sakano et al., arXiv:1205.3005)."}, "notes": ["The bands, and so the gap, were made self-consistent with spin–orbit coupling, with no atom moved.", "The crystal has an inversion, which with time reversal keeps every level twofold, so no band's spins are split.", "Coordinates of k are in the reciprocal axes of the conventional cell.", "The remaining notes are on the crystal's structure and ground state.", "r²SCAN puts Cu's and Ag's filled d levels too high, so such a compound's gap is typically 0.6 to 1.1 eV too narrow, and can close."], "values": {"r²SCAN_gap_without_the_coupling_eV": 1.12, "r²SCAN_gap_with_the_coupling_eV": 1.11, "valence_top_at": "Γ", "conduction_bottom_at": "zone-boundary point k = (1, 0, 0)", "valence_spin_splitting_meV": 0, "valence_spin_splitting_coefficient_α_eV_Å": 0, "conduction_spin_splitting_meV": 0, "conduction_spin_splitting_coefficient_α_eV_Å": 0}, "structure": {"cell": {"a": 13.824, "b": 4.088, "c": 10.349, "beta": 91.73}, "sites": [["Ba", "4i", 0.2619, 0, 0.7644], ["La", "2a", 0, 0, 0], ["Cu", "2d", 0, 0.5, 0.5], ["Cu", "4i", 0.1121, 0, 0.4749], ["Cu", "4i", 0.4667, 0, 0.252], ["S", "4i", 0.0612, 0, 0.2641], ["S", "4i", 0.3498, 0, 0.4286], ["S", "4i", 0.3637, 0, 0.0679]], "relaxed_in": "r²SCAN", "starting_structure": "a guess, made by putting other elements into another crystal's structure, and relaxing or resizing it with learned potentials"}, "ground_state": {"method": "r²SCAN", "program": "dft", "energy_above_hull_meV_per_atom": 5, "magnetic_order": "none"}, "notes_on_the_results": {"notes": ["Without the coupling, neither edge is a threefold level that lies clear of the other bands, so no split-off energy is given."]}, "run_times": {"this_property": ["r²SCAN+SOC single point with band energies (14 atoms, 40 k-points, with a search for the band edges over many further k-points): 25 s on 16 vCPUs (AMD EPYC)."]}}